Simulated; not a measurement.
{"formula": "VCr3Al2C2", "space_group": "P3m1", "property": "altermagnetism and spin splitting", "method": {"name": "r²SCAN", "program": "dft", "known_error": "Its classing of a given order agreed with a second analysis for all 137 antiferromagnets in our tests, so it is as sure as the calculated order and structure."}, "notes": ["The remaining notes are on the crystal's structure and ground state.", "r²SCAN puts the magnetic metals Cr, Fe and Co too low in energy beside many of their compounds, so one that has been made can seem unstable, most of all where that element is among its competing phases.", "r²SCAN can give a metal moments that are too large, or that the real one lacks, and can choose the wrong order."], "caution": "The crystal's structure or ground state is in some doubt; see the notes after the results.", "values": {"is_altermagnet": false, "largest_spin_moment_within_a_sphere_μB": 1.47}, "structure": {"cell": {"a": 2.863, "c": 12.908}, "sites": [["V", "1a", 0, 0, 0], ["Cr", "1a", 0, 0, 0.3313], ["Cr", "1b", "1/3", "2/3", 0.5006], ["Cr", "1b", "1/3", "2/3", 0.8268], ["Al", "1a", 0, 0, 0.6627], ["Al", "1b", "1/3", "2/3", 0.1673], ["C", "1c", "2/3", "1/3", 0.4157], ["C", "1c", "2/3", "1/3", 0.9124]], "relaxed_in": "r²SCAN", "starting_structure": "a calculated one, made by putting other elements into a structure from the Materials Project or the Crystallography Open Database and relaxing it with the learned potential PET-OMat"}, "ground_state": {"method": "r²SCAN", "program": "dft", "energy_above_hull_meV_per_atom": 48, "magnetic_order": "antiferromagnetic"}, "notes_on_the_results": {"notes": ["In the calculated order, spins are opposed in 2/3 of the Cr1–Cr2 pairs at 2.74 Å and in 2/3 of the Cr1–Cr1 pairs at 2.86 Å. An element's sites are numbered as they come in the structure. The real crystal's pattern can be another.", "It isn't an altermagnet, since a translation takes one spin's atoms to the other's, which makes the two spins' bands the same at every k-point. None of the orders that were searched is one.", "The remaining notes are on the crystal's structure and ground state.", "In its magnetic order, a distortion strains the crystal by up to 0.3% and shifts atoms by up to 0.04 Å, which is averaged out in the structure that is given."]}}